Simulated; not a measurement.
{"formula": "CsScS2", "space_group": "R-3m", "property": "band gap under pressure", "method": {"name": "r²SCAN+rVV10, from cells of slightly less and more volume with the shape and atoms relaxed, at 0 K", "program": "dft", "known_error": "In our tests of r²SCAN on nine mostly stiff crystals without moments, the gap's dE/d ln V was on average 1.0 eV from the measured one and its dE/dP 7 meV per GPa, though a soft crystal's error per GPa can be many times that."}, "notes": ["The remaining notes are on the crystal's structure and ground state.", "The gap in r²SCAN+rVV10 is typically 20 to 30% too narrow, by our tests."], "caution": "Some of these results are doubtful; see the notes after them.", "values": {"gap_slope_with_pressure_meV_per_GPa": -36.9, "gap_slope_with_log_volume_eV": 1.96, "least_direct_gap_slope_with_log_volume_eV": -0.16, "hydrostatic_bulk_modulus_GPa": 52.9}, "structure": {"cell": {"a": 3.854, "c": 23.783}, "sites": [["Cs", "3a", 0, 0, 0], ["Sc", "3b", 0, 0, 0.5], ["S", "6c", 0, 0, 0.2249]], "relaxed_in": "r²SCAN+rVV10", "starting_structure": "a calculated one from the Alexandria database"}, "ground_state": {"method": "r²SCAN+rVV10", "program": "dft", "energy_above_hull_meV_per_atom": 0, "band_gap_eV": 1.93, "magnetic_order": "none"}, "notes_on_the_results": {"notes": ["With 2% less and more volume (steps of 0.02 in ln V), and the shape and atoms relaxed, the pressure changes by +1.10 and −1.01 GPa, which is a bulk modulus of 52.9 GPa. Each 1% of volume changes a by 0.36% and c by 0.28%.", "The r²SCAN+rVV10 gap changes by −40 meV when squeezed and by +38 meV when stretched, so dE/d ln V is 1.96 eV and dE/dP is −36.9 meV per GPa.", "The least direct gap changes by +2 meV when squeezed and by −5 meV when stretched, so its dE/d ln V is −0.16 eV and its dE/dP is 2.9 meV per GPa. The two sides differ, so that slope is rough.", "A slope of under 1 eV in the volume is within the method's error, so even its sign is unsure."]}, "run_times": {"this_property": ["r²SCAN+rVV10 relaxation in a fixed cell, 5 runs (4 atoms, 400 k-points): from 9 s (1 step) to 14 s (3 steps) on 4 vCPUs (Intel Xeon), summing to 55 s.", "r²SCAN+rVV10 single point with band energies, 3 runs (4 atoms, 100 k-points, bands at 47 k-points): 6 to 7 s each on 4 vCPUs (Intel Xeon), summing to 19 s.", "Together these used 4.9 vCPU-minutes."]}}